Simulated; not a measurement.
{"formula": "Bi7Ta3O18", "space_group": "P1", "property": "point defect", "of": {"defect": "Bi vacancy", "site": ["Bi", "1a", 0.9013, 0.7033, 0.4116]}, "method": {"name": "HSE06 supercell at one k-point, with the atoms held where r²SCAN left them after a search in PBEsol, and corrected for its size", "program": "VASP 6.6.1, with our DFT code for the band gap and the permittivities, and pydefect 0.10.1 for the correction", "known_error": "This sort of defect wasn't checked systematically, but donors' levels deeper than 0.1 eV were 0.3 eV from measured ones on average, and anion vacancies' 0.5 eV."}, "notes": ["Charges from +3 to −3 were calculated, in a supercell of 112 atoms whose images lie 10.1 Å apart. There, at one mean-value k-point, away from Γ, VASP relaxed 43 defect structures with PBEsol, and then, with r²SCAN, the best at each charge that the defect held. A relaxation stops, often at its first step in the second functional, once it is predicted to gain under 4 meV more in the first or 8 meV in the second, and that gain is counted. One that runs out of steps may have up to 50 meV left. The size correction (after Kumagai and Oba) uses a static permittivity of 36 to 100 by axis. Of three sites it is on the one that is lowest at a charge of −3, by 0.16 and 0.17 eV in PBEsol. Its other charges were started only there, and on another site its levels may differ. Of the 14 sites that Bi has, only three were calculated.", "Each charge's spin was chosen at a k-point that splits degenerate levels, and in PBEsol unless another came close there, so a higher one may be the true one. Only the nearest neighbours are listed, so longer bonds may be left out.", "In such a compound of Bi and Ta, HSE06's gap may be too wide as well as too narrow, and the levels' depths err with it.", "The remaining notes are on the crystal's structure and ground state.", "With spin–orbit coupling a gap in r²SCAN is usually too narrow, so it needn't be nearer the real one than the gap without."], "caution": "Some of these results are doubtful; see the notes after them.", "values": {"host_band_gap_eV": 3.66, "stable_charges": null, "transition_levels": [{"charges": "+2/+1", "above_valence_band_eV": null, "below_conduction_band_eV": null}, {"charges": "+1/-3", "above_valence_band_eV": null, "below_conduction_band_eV": null}]}, "structure": {"cell": {"a": 6.655, "b": 7.613, "c": 16.687, "alpha": 103.15, "beta": 94.23, "gamma": 90.06}, "sites": [["Bi", "1a", 0, 0, 0], ["Bi", "1a", 0.0025, 0.4811, 0.9764], ["Bi", "1a", 0.132, 0.0336, 0.5845], ["Bi", "1a", 0.1297, 0.5413, 0.6197], ["Bi", "1a", 0.2998, 0.9045, 0.7992], ["Bi", "1a", 0.3573, 0.3889, 0.7959], ["Bi", "1a", 0.4681, 0.7556, 0.016], ["Bi", "1a", 0.4751, 0.2534, 0.0173], ["Bi", "1a", 0.6162, 0.8046, 0.616], ["Bi", "1a", 0.6292, 0.2927, 0.5884], ["Bi", "1a", 0.669, 0.0984, 0.2009], ["Bi", "1a", 0.7206, 0.5939, 0.1897], ["Bi", "1a", 0.9013, 0.7033, 0.4116], ["Bi", "1a", 0.9587, 0.2159, 0.4048], ["Ta", "1a", 0.1915, 0.8427, 0.188], ["Ta", "1a", 0.1952, 0.341, 0.1902], ["Ta", "1a", 0.418, 0.4611, 0.4167], ["Ta", "1a", 0.4237, 0.9566, 0.4119], ["Ta", "1a", 0.828, 0.6462, 0.7936], ["Ta", "1a", 0.8334, 0.1417, 0.7908], ["O", "1a", 0.1228, 0.579, 0.7598], ["O", "1a", 0.1276, 0.1781, 0.7781], ["O", "1a", 0.1179, 0.505, 0.434], ["O", "1a", 0.1239, 0.9272, 0.4443], ["O", "1a", 0.1348, 0.5978, 0.2007], ["O", "1a", 0.1625, 0.3143, 0.0606], ["O", "1a", 0.1655, 0.739, 0.0616], ["O", "1a", 0.2421, 0.0777, 0.1605], ["O", "1a", 0.2882, 0.8222, 0.6656], ["O", "1a", 0.303, 0.9275, 0.2993], ["O", "1a", 0.3086, 0.9812, 0.9652], ["O", "1a", 0.3179, 0.3677, 0.2978], ["O", "1a", 0.316, 0.4717, 0.9347], ["O", "1a", 0.333, 0.3243, 0.6473], ["O", "1a", 0.3575, 0.2192, 0.4375], ["O", "1a", 0.4568, 0.9779, 0.5372], ["O", "1a", 0.4601, 0.563, 0.5369], ["O", "1a", 0.4711, 0.6983, 0.3952], ["O", "1a", 0.4912, 0.3664, 0.156], ["O", "1a", 0.4913, 0.7872, 0.1577], ["O", "1a", 0.5472, 0.1005, 0.8026], ["O", "1a", 0.553, 0.7032, 0.8035], ["O", "1a", 0.6449, 0.0378, 0.0725], ["O", "1a", 0.6947, 0.0068, 0.4012], ["O", "1a", 0.6992, 0.4034, 0.4058], ["O", "1a", 0.7378, 0.5294, 0.0644], ["O", "1a", 0.7766, 0.5397, 0.6687], ["O", "1a", 0.7744, 0.1382, 0.6723], ["O", "1a", 0.798, 0.41, 0.8208], ["O", "1a", 0.8812, 0.7813, 0.5385], ["O", "1a", 0.8872, 0.8817, 0.764], ["O", "1a", 0.9038, 0.1604, 0.912], ["O", "1a", 0.9113, 0.8939, 0.197], ["O", "1a", 0.9153, 0.2987, 0.2016], ["O", "1a", 0.9311, 0.7474, 0.9066], ["O", "1a", 0.9693, 0.2572, 0.533]], "relaxed_in": "r²SCAN", "starting_structure": "a measured one from the Crystallography Open Database"}, "ground_state": {"method": "r²SCAN", "program": "our DFT code", "energy_above_hull_meV_per_atom": 3, "magnetic_order": "none"}, "notes_on_the_results": {"notes": ["VASP then ran HSE06 on five of the defect's structures and on the perfect cell, with the atoms held. Those are the states that were stable in r²SCAN or might become so, and the hybrid hasn't tested any other charge. The valence-band top is the perfect cell's highest level, moved by r²SCAN's step from its k-point to the true top, and the gap of 3.7 eV is HSE06's by our DFT code. These values leave out spin–orbit coupling, which narrows the ground state's gap by 0.33 eV.", "As the Fermi level rises through the gap, the defect's charge seems to go from +2 to +1, then −3. (+2/+1) isn't settled, and came out 0.63 eV above the valence-band top and 3.03 eV below the conduction-band bottom. (+1/−3) isn't settled: at a charge of −2, the search for a trapped hole found only one that has at most a quarter of its orbital on any one atom, and whose depth this method can't give. Such a carrier can still be a small polaron that one atom shares with its neighbours. By r²SCAN or r²SCAN+rVV10, with the self-interaction taken out, most that we examined had over two thirds of their orbital on seven atoms. Whatever that state's energy, the charges −1 and −3 cross 0.88 eV above the valence-band top and 2.78 eV below the conduction-band bottom. The charge of +1 may not be stable at all, since the state at a charge of −2 may lie lower.", "Counting from the valence-band top, the study from r²SCAN's energies, in the same gap, has (+2/+1) at 0.59 eV; (+1/−1) at 0.83 eV; (−1/−3) unsettled at 0.95 eV. Not all of that study's levels are settled.", "At a charge of −3, its 3 nearest O (at first 2.08 to 2.20 Å away) move about 0.25 Å outwards. At a charge of +1, with two unpaired electrons and 94% of the atoms' spin on two O, one O atom nearby moves 1.4 Å, and then has 1 O at 1.23 Å. At a charge of +2, with one unpaired electron and 95% of the atoms' spin on three O, one O atom nearby moves 2.5 Å, into the empty site, and then has 2 O at 1.34 to 1.38 Å.", "At a charge of +1, HSE06 leaves a force of 1.8 eV/Å, net of any in the perfect cell, on an atom, so that state might gain up to some tenths of an eV by relaxing.", "At a charge of +1, 0 and −1 at least one starting structure didn't settle, or rearranged the whole cell, and is left out. At a charge of −1 or above, the vacancy's holes can bond the anions around it in many ways. So further starting structures brought those anions together, or moved one towards the empty site. The most promising new structures, if any, were also relaxed in r²SCAN, and count where it finds them clearly lower. A still lower one isn't ruled out.", "These further numbers aren't settled. By HSE06's own states, at +2, +1, 0, −1 and −3, (+1/−3) lies 0.99 eV above the valence-band top.", "The remaining notes are on the crystal's structure and ground state.", "The ground state's band edges weren't searched for again with spin–orbit coupling, so its gap with that may be too wide.", "Without spin–orbit coupling, a wide gap in r²SCAN of an oxide of Bi is typically within about 10% of the measured edge of absorption."]}, "run_times": {"this_property": ["Our DFT code, r²SCAN single point (56 atoms, 12 k-points): 28 s on 16 vCPUs (AMD EPYC).", "Our DFT code, HSE06 single point with band energies (56 atoms, 9 k-points, bands at 3 k-points): 6.4 min on 32 vCPUs (AMD EPYC).", "Our DFT code, r²SCAN single point with band energies (56 atoms, 32 k-points, bands at 4 k-points): 45 s on 16 vCPUs (AMD EPYC).", "Our DFT code, r²SCAN DFPT Γ-point phonons, permittivity and Born charges with their ground state (56 atoms, 12 k-points, further k-points of its own for the field's response): 12 min on 16 vCPUs (AMD EPYC).", "pydefect, finite-size charge corrections, 61 runs: 2 to 13 s each on 4 vCPUs, summing to 3.5 min.", "Its runs, timed or not, include those on the perfect crystal, and the semilocal search for the defect's structures."]}}